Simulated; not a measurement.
{"formula": "Pd2PtZn2", "space_group": "Cmmm", "property": "relaxed structure and formation energy", "method": {"name": "r²SCAN", "program": "our DFT code", "known_error": "On alloys and other crystals with few anions or none in our tests, it missed measured formation enthalpies by 0.05 eV per atom and volumes by 1.5% on average. Its competing phases and elements may have used any of our builds. Put on one zero, their energies agreed within 0.13 meV per atom in nine of ten, but about one magnetic run in fifty ended in another state."}, "notes": ["A learned potential took the relaxation's first steps, and DFT finished it. No distortion of lower symmetry was looked for, except any that an order of spins or orbitals brings, so the crystal may be unstable against one.", "The values with spin–orbit coupling rest on a further run, with no atom moved. All the others leave it out. In our tests on six compounds, our DFT code and VASP differed by 0.01 eV per atom on average in the coupling's effect on the formation energy.", "The hull is built from a list of measured and predicted phases of these elements, in the same method. Most of those were relaxed by a learned potential and then loosely by DFT, which in a few left the potential's cell as it was.", "In our tests the cohesive energies of 22 transition metals missed by 0.4 eV per atom on average, and a compound carries its elements' errors in proportion.", "The states at the Fermi level are averaged over about 0.1 eV.", "The formation energy is relative to fcc Pd (ferromagnetic in r²SCAN, unlike the real metal; the moments lower that metal by about 10 meV per Pd atom), fcc Pt and hcp Zn.", "Our list of phases has no other structure of this formula, so none was compared."], "structure": {"cell": {"a": 2.888, "b": 17.576, "c": 2.893}, "sites": [["Pd", "4i", 0, 0.1841, 0], ["Pt", "2a", 0, 0, 0], ["Zn", "4j", 0, 0.4042, 0.5]], "relaxed_in": "r²SCAN", "before_relaxation": {"source": "a calculated one from the Alexandria database", "space_group": "Cmmm", "cell": {"a": 2.894, "b": 18.058, "c": 2.903}, "sites": [["Pd", "4i", 0, 0.185, 0], ["Pt", "2a", 0, 0, 0], ["Zn", "4j", 0, 0.4042, 0.5]]}}, "values": {"formation_energy_eV_per_atom": -0.451, "energy_above_hull_meV_per_atom": 90, "cohesive_energy_eV_per_atom": 3.82, "band_gap_eV": 0.0, "states_at_fermi_level_per_eV_per_atom": 0.25, "unenhanced_sommerfeld_coefficient_mJ_per_K2_per_mol_of_atoms": 0.59, "density_g_per_cm3": 12.18, "volume_Å3_per_atom": 14.69, "magnetic_order": "none", "formation_energy_with_spin_orbit_eV_per_atom": -0.435, "band_gap_with_spin_orbit_eV": 0.0, "states_at_fermi_level_with_spin_orbit_per_eV_per_atom": 0.25, "dimensions_of_bonding": 3, "is_polar": false, "nearest_neighbours_Å": {"Pd–Zn": 2.57, "Pt–Zn": 2.65}, "neighbours": {"Pd": "4 Zn at 2.57 Å and 6 Pd (2 at 2.73 and 4 at 2.89 Å)", "Pt": "8 Zn at 2.65 Å and 4 Pt at 2.89 Å", "Zn": "4 Pd at 2.57 Å, 4 Pt at 2.65 Å and 4 Zn at 2.89 Å [distorted cuboctahedron]"}, "shortest_distances_of_other_pairs_Å": {"Pd–Pt": 3.24}, "lowest_mixture_of_other_formulas": [{"formula": "Pd2Zn", "space_group": "Pnma", "share_of_atoms": 0.6, "formation_energy_eV_per_atom": -0.48, "structure_is_from": "the Materials Project"}, {"formula": "PtZn", "space_group": "P4/mmm", "share_of_atoms": 0.4, "formation_energy_eV_per_atom": -0.632, "structure_is_from": "the Materials Project"}], "energy_above_that_mixture_meV_per_atom": 90}, "notes_on_the_results": {"notes": ["No lower state came from starting with parallel spins."]}, "run_times": {"relaxation_and_ground_state": ["The learned potential PET-MAD, first guess at the structure, which DFT may not use (5 atoms): 11 s on 4 vCPUs (AMD EPYC).", "Our DFT code, r²SCAN single point, 5 runs (5 atoms): from 8 s (120 k-points, spin-polarised) to 21 s (1,152 k-points) on 4 vCPUs (Intel Xeon), summing to 70 s.", "Our DFT code, r²SCAN relaxation (5 atoms, 640 k-points, 5 steps): 22 s on 4 vCPUs (Intel Xeon).", "Our DFT code, r²SCAN relaxation (5 atoms, 1,152 k-points, 6 steps): 15 s on 16 vCPUs (Intel Xeon).", "Our DFT code, r²SCAN single point with band energies (5 atoms, 630 k-points, bands at 511 k-points): 38 s on 4 vCPUs (Intel Xeon).", "Our DFT code, r²SCAN single point with density of states (5 atoms, 240 k-points, 1,920-point k-mesh for the density of states): 17 s on 4 vCPUs (Intel Xeon).", "Our DFT code, r²SCAN+SOC single point with density of states (5 atoms, 240 k-points, 1,920-point k-mesh for the density of states): 25 s on 16 vCPUs (Intel Xeon).", "Together these used 21 vCPU-minutes."]}}